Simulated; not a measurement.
{"formula": "In3SnSe4", "space_group": "I4/mmm", "property": "Bader charges", "method": {"name": "r²SCAN+rVV10, with Bader's analysis of the density", "program": "our DFT code", "known_error": "In our tests on over 100 crystals, our DFT code's and VASP's mean charges of an element differed by 0.01 e in the median, and by about 0.3 e at most, in perchlorates, where our DFT code's match a calculation with all the electrons."}, "notes": ["A Bader charge is not an oxidation state: in a salt it's usually smaller, and in an alloy it also counts how the atoms share the space.", "Our own script averages the atoms' charges, and gives any maximum of the density on a bond between two like atoms of a non-metal or metalloid to those atoms.", "Electrons between the atoms, as in an electride, count as an atom's unless the density has a maximum there.", "The values leave out spin–orbit coupling."], "structure": {"cell": {"a": 5.865, "c": 11.775}, "sites": [["In", "2a", 0, 0, 0], ["In", "4d", 0, 0.5, 0.25], ["Sn", "2b", 0, 0, 0.5], ["Se", "4c", 0, 0.5, 0], ["Se", "4e", 0, 0, 0.2481]], "relaxed_in": "r²SCAN+rVV10", "starting_structure": "a calculated one from the Alexandria database"}, "values": {"mean_charges_e": {"In": 0.88, "Sn": 0.93, "Se": -0.89}, "mean_basin_volumes_Å3": {"In": 21.1, "Sn": 22.5, "Se": 29.2}}, "ground_state": {"method": "r²SCAN+rVV10", "program": "our DFT code", "energy_above_hull_meV_per_atom": 98, "magnetic_order": "none"}, "run_times": {"this_property": ["Our DFT code, r²SCAN+rVV10 single point with Bader charges (8 atoms, 432 k-points): 37 s on 4 vCPUs (Intel Xeon)."]}}